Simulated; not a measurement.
{"formula": "TlHgZrF7", "space_group": "Cmcm", "property": "spin–orbit splittings at the band edges", "method": {"name": "r²SCAN with spin–orbit coupling", "program": "dft", "known_error": "In our tests on 11 semiconductors with no atom heavier than tellurium, r²SCAN's split-off energies were typically 5% under the measured ones (in Carrier and Wei, arXiv:cond-mat/0403409), while its gaps are usually too narrow, and its spin splittings have had only one test against measurement (Sakano et al., arXiv:1205.3005)."}, "notes": ["The bands, and so the gap, were made self-consistent with spin–orbit coupling, with no atom moved.", "The crystal has an inversion, which with time reversal keeps every level twofold, so no band's spins are split.", "Coordinates of k are in the reciprocal axes of the conventional cell.", "The remaining notes are on the crystal's structure and ground state.", "The gap of a halide in r²SCAN is typically 25 to 35% too narrow, by our tests.", "With spin–orbit coupling a gap in r²SCAN is usually too narrow, so it needn't be nearer the real one than the gap without."], "values": {"r²SCAN_gap_without_the_coupling_eV": 4.4, "r²SCAN_gap_with_the_coupling_eV": 4.22, "valence_top_at": "near k = (0.33, 0, 0.5)", "conduction_bottom_at": "Γ", "valence_spin_splitting_meV": 0, "valence_spin_splitting_coefficient_α_eV_Å": 0, "conduction_spin_splitting_meV": 0, "conduction_spin_splitting_coefficient_α_eV_Å": 0}, "structure": {"cell": {"a": 6.909, "b": 11.154, "c": 8.723}, "sites": [["Tl", "4a", 0, 0, 0], ["Hg", "4c", 0, 0.3101, 0.25], ["Zr", "4c", 0, 0.697, 0.25], ["F", "4c", 0, 0.5149, 0.25], ["F", "8f", 0, 0.2881, 0.5204], ["F", "8g", 0.1759, 0.8535, 0.25], ["F", "8g", 0.2084, 0.1436, 0.25]], "relaxed_in": "r²SCAN", "starting_structure": "a calculated one from the Open Quantum Materials Database"}, "ground_state": {"method": "r²SCAN", "program": "dft", "energy_above_hull_meV_per_atom": 14, "magnetic_order": "none"}, "notes_on_the_results": {"notes": ["Without the coupling, neither edge is a threefold level that lies clear of the other bands, so no split-off energy is given."]}, "run_times": {"this_property": ["r²SCAN+SOC single point with band energies (20 atoms, 36 k-points, with a search for the band edges over many further k-points): 24 s on 16 vCPUs (Intel Xeon)."]}}